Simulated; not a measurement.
{"formula": "SrMnIrO6", "space_group": "P312", "property": "pair of antisites", "of": {"defect": "Ir and Mn on each other's sites", "charge": 0}, "method": {"name": "r²SCAN+U (U = 1.7 eV on Mn) supercell, relaxed in a fixed cell", "program": "dft", "known_error": "It wasn't checked against measurement; in our tests larger cells changed it by up to 0.52 eV, and may change it by more where the two atoms aren't neighbours or leave their sites."}, "notes": ["Two nearby atoms of unlike elements, from among Ir, Mn and Sr, were exchanged in an antiferromagnetic supercell of 72 atoms that repeats every 10.2 Å, and all atoms were relaxed in the fixed cell.", "Only the neutral defect was calculated, though in a crystal with a gap a charged one may cost less.", "The values leave out spin–orbit coupling.", "The remaining notes are on the crystal's structure and ground state.", "The magnetic orders were compared without spin–orbit coupling, which is strong on Ir, and can change which is lowest.", "r²SCAN+U can choose the wrong magnetic order, or give one to a crystal that really has none."], "caution": "Some of these results are doubtful; see the notes after them.", "values": {"energy_to_exchange_two_nearby_atoms_eV": 0.43}, "structure": {"cell": {"a": 5.08, "c": 5.366}, "sites": [["Sr", "1a", 0, 0, 0], ["Mn", "1d", "1/3", "2/3", 0.5], ["Ir", "1f", "2/3", "1/3", 0.5], ["O", "6l", 0.0045, 0.379, 0.6961]], "relaxed_in": "r²SCAN+U (U = 1.7 eV on Mn)", "starting_structure": "a calculated one from the Alexandria database"}, "ground_state": {"method": "r²SCAN+U", "program": "dft", "energy_above_hull_meV_per_atom": 0, "magnetic_order": "antiferromagnetic"}, "notes_on_the_results": {"notes": ["Those differ slightly, which adds to the error of any difference between the runs, and can by itself fail a check.", "The cheapest pair is Ir–Mn (2.93 Å), whose exchange takes 0.43 eV.", "The mean distance to the atoms that were nearest to each site goes from 1.93 to 1.90 Å with Mn on Ir's site (6 O, which end at 1.83 to 1.99 Å) and from 1.90 to 1.92 Å with Ir on Mn's site (6 O).", "The exchanged atoms' moments: Mn −2.5 μB, against +2.6 on its own site; Ir +0.9 μB, against −1.1 on its own site. Each is counted in a sphere whose size follows the atom's shortest bond, so part of a change can come from that. The crystal's gap in r²SCAN+U is 0.63 eV, and the swap leaves no level deep in it, and no free electrons or holes.", "With a U, electrons can settle in several states. Those beside the swap weren't fully searched, and no start moved an electron between atoms, so a lower state may have been missed.", "A learned potential (PET-OMat) gave DFT its first guess, and found no other low minimum by pushing the atoms around this pair, leaving aside any in which it goes back. Further pairs were relaxed only with that potential, which puts Mn–Sr (3.98 Å) and Ir–Sr (3.98 Å) higher, though it can misrank them.", "The remaining notes are on the crystal's structure and ground state.", "The crystal has moments on Ir, which has no U, and in our tests on such compounds the gap in r²SCAN+U was typically a third of HSE06's."]}, "run_times": {"this_property": ["The learned potential PET-OMat, relaxations of a supercell with an antisite pair (72 atoms, 3 defect positions): 81 s on 16 vCPUs (AMD EPYC).", "r²SCAN+U relaxation in a fixed cell, with its SCF unconverged (72 atoms, 12 k-points, spin-polarised): 6.0 min on 16 vCPUs (AMD EPYC).", "r²SCAN+U relaxation in a fixed cell (72 atoms, 12 k-points, spin-polarised, 6 steps): 17 min on 32 vCPUs (AMD EPYC).", "r²SCAN+U single point, 4 runs (spin-polarised): from 7 s (18 atoms, 256 k-points) to 4.0 min (72 atoms, 4×4×4 k-mesh) on 16 vCPUs (AMD EPYC), summing to 5.3 min.", "r²SCAN+U single point (18 atoms, 48 k-points, spin-polarised): 14 s on 4 vCPUs (AMD EPYC).", "r²SCAN+U relaxation in a fixed cell, 2 runs (72 atoms, 12 k-points, spin-polarised, 5 steps): 55 to 61 s each on 16 vCPUs (AMD EPYC).", "Together these used 13 vCPU-hours.", "Its runs, timed or not, include those on the perfect crystal."]}}